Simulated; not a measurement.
{"formula": "SrCa3Hf4O12", "space_group": "Pm", "property": "point defect", "of": {"defect": "Nb on Hf's site", "site": ["Hf", "2c", 0.4884, 0.2531, 0.9591]}, "method": {"name": "HSE06 supercell at one k-point, with the atoms held where r²SCAN left them after a search in PBEsol, and corrected for its size", "program": "VASP 6.6.1, with our DFT code for the band gap and the permittivities, and pydefect 0.10.1 for the correction"}, "notes": ["Where Nb has a partly filled d or f shell, its levels are less sure, since its structures and spins come from semilocal functionals, and a hybrid too can misplace such a shell.", "Each charge's spin was chosen at a k-point that splits degenerate levels, and in PBEsol unless another came close there, so a higher one may be the true one. Only the nearest neighbours are listed, so longer bonds may be left out.", "The remaining notes are on the crystal's structure and ground state.", "The gap in r²SCAN is typically 20 to 30% too narrow, by our tests."], "caution": "Some of these results are doubtful; see the notes after them.", "structure": {"cell": {"a": 5.61, "b": 8.022, "c": 5.752, "beta": 89.91}, "sites": [["Sr", "1a", -0.0015, 0, -0.0039], ["Ca", "1a", 0.4754, 0, 0.5063], ["Ca", "1b", 0.4986, 0.5, 0.415], ["Ca", "1b", 0.9782, 0.5, 0.9064], ["Hf", "2c", 0.4884, 0.2531, 0.9591], ["Hf", "2c", 0.9896, 0.2522, 0.4565], ["O", "1a", 0.5664, 0, 0.9201], ["O", "1a", 0.8894, 0, 0.4405], ["O", "1b", 0.0891, 0.5, 0.4894], ["O", "1b", 0.3858, 0.5, 1.0015], ["O", "2c", 0.1965, 0.2093, 0.7491], ["O", "2c", 0.2914, 0.1982, 0.2582], ["O", "2c", 0.6947, 0.3063, 0.6648], ["O", "2c", 0.7904, 0.3024, 0.1591]], "relaxed_in": "r²SCAN", "starting_structure": "a calculated one from the Materials Project"}, "values": {"host_band_gap_eV": 6.07, "stable_charges": [1, 0, -1, -2], "transition_levels": [{"charges": "+1/0", "above_valence_band_eV": 4.28, "below_conduction_band_eV": 1.79}, {"charges": "0/-1", "above_valence_band_eV": 4.89, "below_conduction_band_eV": 1.18}, {"charges": "-1/-2", "above_valence_band_eV": 5.61, "below_conduction_band_eV": 0.46}]}, "ground_state": {"method": "r²SCAN", "program": "our DFT code", "energy_above_hull_meV_per_atom": 8, "magnetic_order": "none"}, "notes_on_the_results": {"notes": ["Charges from +1 to −3 were calculated, in a supercell of 80 atoms whose images lie 11.2 Å apart. There, at one mean-value k-point, away from Γ, VASP relaxed 22 defect structures with PBEsol, and then, with r²SCAN, the best at each charge that the defect held. A relaxation stops, often at its first step in the second functional, once it is predicted to gain under 4 meV more in the first or 8 meV in the second, and that gain is counted. One that runs out of steps may have up to 50 meV left. The size correction (after Kumagai and Oba) uses a static permittivity of 24 to 37 by axis. Of two sites it is on the one that is lowest at a charge of +1, by 0.00 eV in PBEsol. Its other charges were started only there, and on another site its levels may differ.", "VASP then ran HSE06 on five of the defect's structures and on the perfect cell, with the atoms held. Those are the states that were stable in r²SCAN or might become so, with any other spin that lay lowest in PBEsol but that neither of the two could hold, and the hybrid hasn't tested any other charge. The valence-band top is the perfect cell's highest level, moved by r²SCAN's step from its k-point to the true top, and the gap of 6.1 eV is HSE06's by our DFT code. These values leave out spin–orbit coupling, which narrows the ground state's gap by 0.08 eV.", "As the Fermi level rises through the gap, the defect's charge goes from +1 to 0, then −1, then −2. (+1/0) lies 4.28 eV above the valence-band top and 1.79 eV below the conduction-band bottom. (0/−1) lies 4.89 eV above the valence-band top and 1.18 eV below the conduction-band bottom. (−1/−2) lies 5.61 eV above the valence-band top and 0.46 eV below the conduction-band bottom.", "Counting from the valence-band top, the study from r²SCAN's energies, in the same gap, has (+1/0) at 4.42 eV; (0/−1) at 4.91 eV; (−1/−2) at 5.52 eV.", "At a charge of +1, it has 6 O at 2.00 to 2.03 Å, where Hf had 6 O at 2.07 to 2.09 Å. At a charge of 0, with one unpaired electron and 86% of the atoms' spin on one Nb, it has 6 O at 2.04 to 2.12 Å, where Hf had 6 O at 2.07 to 2.09 Å. At a charge of −1, with two unpaired electrons and 89% of the atoms' spin on one Nb, it has 6 O at 2.13 to 2.17 Å, where Hf had 6 O at 2.07 to 2.09 Å. At a charge of −2, with three unpaired electrons and 87% of the atoms' spin on one Nb, it has 6 O at 2.18 to 2.21 Å, where Hf had 6 O at 2.07 to 2.09 Å.", "In HSE06 some of the charge is in a band at a charge of −3, so that state is left out.", "HSE06 often makes so wide a gap too narrow, by a few tenths of an eV or, in the widest, by over 2 eV, so levels may lie further from one edge or both than is given, and one just inside the true gap may be missed."], "on_the_method": {"known_error": "Twenty donors' levels were 0.13 eV from measured ones on average, but the eight deeper than 0.1 eV were 0.3 off and the worst 1.2."}}, "run_times": {"this_property": ["Our DFT code, r²SCAN single point (20 atoms, 36 k-points): 23 s on 4 vCPUs (Intel Xeon).", "Our DFT code, HSE06 single point with band energies (20 atoms, 24 k-points, bands at 1 k-point): 90 s on 16 vCPUs (Intel Xeon).", "Our DFT code, r²SCAN single point with band energies (20 atoms, 84 k-points, bands at 4 k-points): 39 s on 4 vCPUs (Intel Xeon).", "Our DFT code, r²SCAN DFPT Γ-point phonons, permittivity and Born charges with their ground state (20 atoms, 36 k-points, further k-points of its own for the field's response): 93 s on 16 vCPUs (AMD EPYC).", "pydefect, finite-size charge corrections, 29 runs: 1 to 3 s each on 4 vCPUs (AMD EPYC), summing to 62 s.", "Its runs, timed or not, include those on the perfect crystal, and the semilocal search for the defect's structures."]}}